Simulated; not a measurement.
{"formula": "AgGaTe2", "space_group": "I-42d", "property": "point defect", "of": {"defect": "Mn on Ga's site"}, "method": {"name": "r²SCAN+rVV10 supercell at one k-point, searched from several starting structures in PBEsol, corrected for its size, and set against HSE06's band edges, with the energies of the states that are stable or nearly so from a larger supercell of 96 atoms", "program": "VASP 6.6.1, with our DFT code for the band edges and the permittivity, and pydefect 0.10.1 for the correction", "known_error": "Twenty-nine levels of Ti to Cu, nearly all in tetrahedral semiconductors, were 0.2 eV from measured ones on average, but both in gaps of over 3.5 eV were 0.8 too high; formation energies were 0.5 eV off for Schottky and Frenkel pairs, nearly all in halides, and a like calculation of neutral oxygen vacancies was 0.8 eV off; those tests had no larger supercell."}, "notes": ["Charges from +4 to −2 were calculated, in a supercell of 48 atoms whose images lie 11.7 Å apart. There, at one mean-value k-point, away from Γ, VASP relaxed 39 defect structures with PBEsol, and then, with r²SCAN+rVV10, the best at each charge that the defect held. A relaxation stops, often at its first step in the second functional, once it is predicted to gain under 4 meV more in the first or 8 meV in the second, and that gain is counted. One that runs out of steps may have up to 50 meV left. The size correction (after Kumagai and Oba) uses a static permittivity of 11.9 to 12.3 by axis.", "Only the nearest neighbours are listed, so longer bonds may be left out.", "The remaining notes are on the crystal's structure and ground state.", "r²SCAN+rVV10 puts Cu's and Ag's filled d levels too high, so such a compound's gap is typically 0.6 to 1.1 eV too narrow, and can close.", "With spin–orbit coupling a gap in r²SCAN+rVV10 is usually too narrow, so it needn't be nearer the real one than the gap without."], "caution": "Some of these results are doubtful; see the notes after them.", "values": {"host_band_gap_eV": 1.24, "stable_charges": [0, -1], "further_charges_may_be_stable": true, "transition_levels": [{"charges": "0/-1", "above_valence_band_eV": 0.03, "below_conduction_band_eV": 1.21}], "formation_energy_with_fermi_level_at_valence_band_top_eV": {"0": 0.72, "-1": 0.75}, "formation_energy_with_fermi_level_in_mid_gap_eV": 0.13, "growth_for_these_energies": {"favours_the_defect": "most", "chemical_potentials_from_elements_at_0_K_eV": {"Mn": -1.06, "Ga": -0.96}, "in_equilibrium_with": ["solid Ag₂Te from the Materials Project", "solid MnTe from our own calculations", "solid MnTe₂ from the Materials Project"]}, "unpaired_electrons": {"0": 4, "-1": 5}}, "structure": {"cell": {"a": 6.327, "c": 12.049}, "sites": [["Ag", "4a", 0, 0, 0], ["Ga", "4b", 0, 0, 0.5], ["Te", "8d", 0.2685, 0.25, 0.125]], "relaxed_in": "r²SCAN+rVV10", "starting_structure": "a measured one from the Crystallography Open Database"}, "ground_state": {"method": "r²SCAN+rVV10", "program": "our DFT code", "energy_above_hull_meV_per_atom": 0, "magnetic_order": "none"}, "notes_on_the_results": {"notes": ["Aligned by the mean electrostatic potential, HSE06's valence-band top lies 0.27 eV below r²SCAN+rVV10's, and its conduction-band bottom 0.22 eV above r²SCAN+rVV10's, whose gap is 0.76 eV with the supercell's settings. These values leave out spin–orbit coupling, which narrows the ground state's gap by 0.18 eV. Unless it is said below, a deep level stays put while those edges move, so its depth changes by that edge's shift.", "With r²SCAN+rVV10, VASP also relaxed the states that are stable or nearly so in a larger supercell, of 96 atoms whose images lie 14.7 Å apart, and corrected them likewise. That changed their energies by +0.04 eV at +1, +0.03 eV at 0 and −0.01 eV at −1. The results include those changes, while the structures and any other state's energy are the first cell's. Counting from the valence-band top, the first cell alone gave (0/−1) at 0.07 eV.", "At a charge of 0 the hole has a wide orbital made of the band's own states, so that hole's energy is counted from the valence-band top, and moves with it from r²SCAN to HSE06.", "At a charge of 0, with four unpaired electrons and 88% of the atoms' spin on one Mn, it has 4 Te at 2.67 Å, where Ga had 4 Te at 2.63 Å. At a charge of −1, with five unpaired electrons and 96% of the atoms' spin on one Mn, it has 4 Te at 2.69 Å, where Ga had 4 Te at 2.63 Å.", "Where Mn has a partly filled d or f shell, its levels are less sure, since r²SCAN misplaces such a shell. At a charge of +1 the defect misses being stable only because an empty level with a wide orbital is taken to move with the valence-band top. If that level is really the defect's own, the defect may turn positive in the gap after all.", "With the Fermi level at the valence-band top, the formation energy is 4.33 eV at a charge of +4 and 0.97 eV at +1. By these runs those charges are never stable, and in a larger cell the defect may not keep them.", "Elemental Mn is taken as antiferromagnetic, body-centred cubic δ-Mn. That came out below α-Mn, the real form at room temperature, in the collinear magnetic orders that we calculated. With the Fermi level less than 0.49 eV below the conduction-band bottom its energy is below zero, so it would form until it had pushed the Fermi level back.", "The remaining notes are on the crystal's structure and ground state.", "Learned potentials relaxed some other structures of this formula and put them higher, and DFT didn't calculate them, so one may still be lower."]}, "run_times": {"this_property": ["Our DFT code, r²SCAN single point, 2 runs (8 atoms): 6 s (36 k-points) and 11 s (147 k-points) on 4 vCPUs (AMD EPYC).", "Our DFT code, r²SCAN single point with band energies, 3 runs (8 atoms): from 11 s (5×5×5 k-mesh, bands at 3 k-points) to 21 s (5×5×5 k-mesh, bands at 61 k-points) on 4 vCPUs, summing to 43 s.", "Our DFT code, HSE06 single point with band energies (8 atoms, 75 k-points, bands at 1 k-point): 46 s on 16 vCPUs (Intel Xeon 6975P-C).", "Our DFT code, HSE06 single point (8 atoms, 75 k-points): 53 s on 16 vCPUs (Intel Xeon).", "Our DFT code, r²SCAN DFPT Γ-point phonons, permittivity and Born charges with their ground state (8 atoms, 147 k-points, further k-points of its own for the field's response): 2.3 min on 16 vCPUs (AMD EPYC).", "pydefect, finite-size charge corrections, 40 runs: 2 to 4 s each on 4 vCPUs, summing to 91 s.", "Its runs, timed or not, include those on the perfect crystal, and any on an element, but not those behind its hull of competing phases."]}}